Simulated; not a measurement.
{"formula": "Ca2VN3", "space_group": "Cmc2_1", "property": "band gap under pressure", "method": {"name": "r²SCAN, from cells of slightly less and more volume with the shape and atoms relaxed, at 0 K", "program": "dft", "known_error": "In our tests of r²SCAN on nine mostly stiff crystals without moments, the gap's dE/d ln V was on average 1.0 eV from the measured one and its dE/dP 7 meV per GPa, though a soft crystal's error per GPa can be many times that."}, "notes": ["The remaining notes are on the crystal's structure and ground state.", "The gap in r²SCAN is typically 20 to 30% too narrow, by our tests."], "caution": "The crystal's structure or ground state is in some doubt; see the notes after the results.", "structure": {"cell": {"a": 10.998, "b": 6.389, "c": 5.137}, "sites": [["Ca", "8b", 0.1598, 0.1748, 0], ["V", "4a", 0, 0.342, 0.4656], ["N", "4a", 0, 0.3947, 0.1184], ["N", "8b", 0.1363, 0.1962, 0.5207]], "relaxed_in": "r²SCAN", "starting_structure": "a guess, made by putting other elements into another crystal's structure, and relaxing or resizing it with learned potentials"}, "values": {"gap_slope_with_pressure_meV_per_GPa": 20.0, "gap_slope_with_log_volume_eV": -2.14, "least_direct_gap_slope_with_log_volume_eV": -1.75, "hydrostatic_bulk_modulus_GPa": 107}, "ground_state": {"method": "r²SCAN", "program": "dft", "energy_above_hull_meV_per_atom": 50, "band_gap_eV": 2.11, "magnetic_order": "none"}, "notes_on_the_results": {"notes": ["With 2% less and more volume (steps of 0.02 in ln V), and the shape and atoms relaxed, the pressure changes by +2.22 and −2.06 GPa, which is a bulk modulus of 107 GPa. Each 1% of volume changes a by 0.29%, b by 0.19% and c by 0.51%.", "The r²SCAN gap changes by +43 meV when squeezed and by −42 meV when stretched, so dE/d ln V is −2.14 eV and dE/dP is 20.0 meV per GPa.", "The least direct gap changes by +35 meV when squeezed and by −35 meV when stretched, so its dE/d ln V is −1.75 eV and its dE/dP is 16.4 meV per GPa.", "The remaining notes are on the crystal's structure and ground state.", "The crystal lies 50 meV per atom above another structure of this formula, a measured one (COD 8100807) in space group C2/c."]}, "run_times": {"this_property": ["r²SCAN relaxation in a fixed cell, 6 runs (12 atoms, 216 k-points): from 4 s (1 step) to 25 s (5 steps) on 16 vCPUs, summing to 93 s.", "r²SCAN single point with band energies, 3 runs (12 atoms): from 23 s (48 k-points, bands at 38 k-points) to 32 s (75 k-points, bands at 51 k-points) on 4 vCPUs (Intel Xeon), summing to 82 s.", "Together these used 30 vCPU-minutes."]}}